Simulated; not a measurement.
{"formula": "ScPO4", "space_group": "I4_1/amd", "property": "relaxed structure and ground state", "method": {"name": "PBE+D3", "program": "dft", "in_general": "The crystal is relaxed with density functional theory in a plane-wave PAW code, using PBE+D3, with spin. That is PBE, a GGA functional, with the D3(BJ) correction for dispersion forces. DFT starts from a learned potential's guess (PET-MAD or PET-OMat) where that lies near the starting structure, and from the starting structure too where the guess goes far. A few collinear magnetic orders are tried wherever a moment survives, and the relaxation keeps the starting symmetry unless such an order lowers it. All this is at 0 K, for perfectly ordered crystals, without zero-point energy, spin–orbit coupling or a Hubbard U."}, "structure": {"origin_choice": 2, "cell": {"a": 6.604, "c": 5.811}, "sites": [["Sc", "4a", 0, 0.75, 0.125], ["P", "4b", 0, 0.25, 0.375], ["O", "16h", 0, 0.0692, 0.2054]], "relaxed_in": "PBE+D3", "starting_structure": "a measured one from the Crystallography Open Database", "before_relaxation": {"space_group": "I4_1/amd", "origin_choice": 2, "cell": {"a": 6.589, "c": 5.806}, "sites": [["Sc", "4a", 0, 0.75, 0.125], ["P", "4b", 0, 0.25, 0.375], ["O", "16h", 0, 0.07, 0.2067]]}}, "values": {"volume_Å3_per_atom": 10.56, "density_g_per_cm3": 3.67, "formation_energy_eV_per_atom": -2.953, "band_gap_eV": 4.65, "least_direct_gap_eV": 4.89, "magnetic_order": "none"}, "measured": ["Measured at an unlisted temperature: a = 6.589 Å and c = 5.806 Å (Bernhard et al., American Mineralogist 83, 625, 1998; COD 9001949). The relaxed volume is 0.5% larger. In the measured cell, the relaxed fractional coordinates put every atom within 0.01 Å of its measured place."], "notes_on_the_results": {"notes": ["Relaxed ScPO₄: space group I4_1/amd, 12 atoms in the primitive cell, 10.56 Å³ per atom, 3.67 g/cm³", "Neighbours: Sc has 8 O (4 at 2.16 and 4 at 2.26 Å) [distorted ScO₈ triangular dodecahedron]. P has 4 O at 1.55 Å. O has 1 P at 1.55 Å and 2 Sc at 2.16 and 2.26 Å. The shortest Sc–Sc distance is 3.61 Å.", "Formation energy: −2.953 eV per atom, from hcp Sc (space group P6_3/mmc), black P (space group Cmce; measured enthalpies usually start from red P or else from white P, which lies higher) and O₂ molecules.", "Magnetism: no moments survive from a start with parallel spins.", "Band gap (PBE+D3): 4.65 eV, indirect, from Γ to a point near k = (0.57, 0.43, 0.43). The least direct gap is 4.89 eV, at Γ. Here k is in the reciprocal axes of the conventional cell."]}, "run_times": {"this_calculation": ["PBE+D3 single point, 2 runs (12 atoms): 4 s (72 k-points, spin-polarised) and 6 s (7×7×7 k-mesh) on 4 vCPUs (Intel Xeon).", "PBE+D3 relaxation (12 atoms, 72 k-points, 7 steps): 6 s on 4 vCPUs (Intel Xeon).", "PBE+D3 single point with band energies, 3 runs (12 atoms, 72 k-points): from 4 s (bands at 31 k-points) to 5 s (bands at 60 k-points) on 4 vCPUs (Intel Xeon), summing to 13 s.", "s-dftd3, D3 dispersion energies at several volumes (12 atoms): 1 s on 4 vCPUs (AMD EPYC).", "Together these used 2.0 vCPU-minutes."]}}